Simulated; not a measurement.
{"material": "amorphous SiO₂/largely crystalline HfO₂ with an oxide layer of 75% Ta and 25% Zr", "family": "dipole layers between amorphous silica and largely crystalline hafnia", "design": {"dopant": "Zr", "codopant": "Ta", "share": 75}, "added_cations_1e14_per_cm2": {"Ta": 5.44, "Zr": 1.81}, "method": "Learned potentials made this structure. NEP89 quenched the two films, and PET-MAD relaxed them, and then, with every mass set to 25 u, melted the middle of the stack at 5000 K, held it at 3200 K for 4.5 ps, cooled it to 1400 K in 9 ps and then to 100 K, and relaxed it. r²SCAN at 500 eV (PAW, Γ point, dipole correction) then relaxed it for up to 12 steps, towards 0.12 eV/Å. Atoms tagged 0 stayed where the potentials put them, and those tagged 2 moved as one body. The undoped stacks' and crystalline oxides' values were calculated beforehand in the DFT code, with the same PAW files. A threshold shift is the vacuum step of a blank, which is the same stack with a layer of HfO₂, less this stack's.", "check_against_measurements": "This method missed its check: for six elements, differences between mean shifts were 0.32 V off, where 0.25 was allowed and predicting no change gives 0.44. That supports a large change's direction, and not its size. The other quantities are unchecked. No measured shift was compared for Zr.", "limits": "There is no silicon channel, gate metal or fixed charge, and the layer was put at the interface by hand. The potentials have no explicit long-range electrostatics. PET-MAD's energies favour large dipoles more than r²SCAN's do, so it probably exaggerates differences between layers. The slab's free faces can set its gap. The melt's height is fixed by an assumed volume for each oxide, which the added thickness mostly repeats.", "note": "This is one small glass. Its step scatters from glass to glass by 0.6 to 1.2 V, depending on the layer, so only the mean of many is a prediction. A state's shares are as the DFT code divides it among the atoms, and another division would give other shares.", "zero_of_the_shifts": "The blank only adds HfO₂ to HfO₂, which should shift nothing, yet its vacuum step lies 0.26 ± 0.05 V from that of the stack with no layer, for an unknown cause. So the zero of these shifts is unsure by about that much, and those from the blank were mostly more negative than the measured ones. This layer's mean shift is negative from the blank and positive from the stack with no layer, so the calculation doesn't show which way it moves a threshold.", "threshold_shift_of_all_cells_V": {"mean": -0.092, "standard_error": 0.071, "cells": 126, "mean_from_the_stack_with_no_layer": 0.18}, "r2SCAN": {"vacuum_step_hafnia_less_silica_eV": -2.04, "slab_gap_eV": 3.662, "highest_filled_state_shares": {"O": 0.95, "Si": 0.02, "Hf": 0.03, "Ta": 0.0, "Zr": 0.0}, "lowest_empty_state_shares": {"O": 0.33, "Si": 0.0, "Hf": 0.09, "Ta": 0.55, "Zr": 0.03}, "threshold_shift_V": 1.074, "largest_force_left_eV_per_angstrom": 0.116, "dopants": {"Ta": {"effective_coordination_number": 5.47, "oxygen_bond_angstrom": 1.961, "share_of_its_oxygens_on_Si": 0.29, "share_of_its_oxygens_on_Hf": 0.68}, "Zr": {"effective_coordination_number": 5.72, "oxygen_bond_angstrom": 2.095, "share_of_its_oxygens_on_Si": 0.33, "share_of_its_oxygens_on_Hf": 0.67}}, "Si_O_Si_bridges": 39, "oxygens_on_one_Si": 18, "O_O_bonds": 0}, "HSE06_on_that_structure": {"vacuum_step_hafnia_less_silica_eV": -2.191, "slab_gap_eV": 4.804}, "structure_from_the_learned_potentials": {"cell_angstrom": [10.5, 10.5, 30.0], "elements": "O Si Si Si O O O Si O O O O O O O Si O O Si Si O O Si O O Si O O Si O Si O Si O Si O O O Si O O O O O Si Si O O O Si O O O O Si O O Si O O O O O Si O Si O Si Si Si O O O O Hf O O O Hf Hf O Hf O Hf Hf O O Hf O O O O Hf O O O O Hf Hf O O O Hf O O Hf O O O O Hf O Hf Hf O O Hf Hf Hf O O O O O O O O O Hf O O Hf Hf Hf Hf O O O O Hf O O O O O O Ta O Zr O O Ta O O O O O O Ta O O Zr O O O Ta O Ta O Ta O", "tags": "000101011001010100111011011100010111100000010000100101010111101011000101121212111112222212121112122222221121222112121211212212111121221211222111111111111111111111111111111", "positions_angstrom": [[7.743, 0.365, 5.752], [9.655, 6.299, 8.371], [7.18, 1.645, 6.627], [8.928, 6.848, 11.398], [1.966, 5.513, 5.954], [2.437, 3.388, 9.844], [10.245, 7.582, 7.586], [2.377, 9.673, 10.568], [2.722, 0.768, 10.664], [6.762, 8.245, 5.558], [7.498, 1.3, 8.205], [0.561, 2.226, 11.185], [8.402, 5.485, 7.72], [6.83, 10.216, 12.836], [0.429, 5.288, 8.293], [7.951, 0.351, 13.818], [3.124, 0.401, 6.979], [3.268, 7.054, 7.717], [1.061, 9.174, 13.402], [10.077, 5.761, 13.826], [5.933, 8.114, 11.479], [9.973, 4.476, 6.001], [4.52, 7.406, 11.197], [4.087, 6.48, 12.411], [5.882, 6.712, 7.545], [7.834, 4.37, 12.486], [8.435, 8.329, 11.76], [7.242, 10.113, 10.288], [1.796, 0.036, 7.849], [5.55, 1.588, 6.428], [4.544, 6.226, 8.303], [1.227, 9.509, 11.79], [3.195, 3.532, 8.395], [9.33, 6.759, 9.857], [0.808, 10.474, 16.105], [2.054, 0.011, 17.168], [8.19, 3.044, 11.692], [1.057, 1.199, 8.743], [6.973, 10.341, 8.754], [4.412, 6.795, 5.418], [4.245, 4.676, 7.921], [9.366, 8.758, 5.567], [4.045, 2.17, 8.504], [0.598, 2.766, 14.27], [7.913, 9.271, 6.147], [8.308, 4.665, 6.323], [7.144, 5.593, 5.52], [2.264, 9.379, 8.894], [9.226, 4.385, 13.462], [2.872, 6.86, 6.139], [5.365, 10.351, 8.396], [4.668, 6.475, 9.874], [7.734, 9.245, 7.796], [3.518, 8.642, 10.974], [6.051, 6.814, 5.933], [1.257, 10.378, 14.535], [7.751, 3.126, 6.297], [7.082, 9.199, 11.605], [10.492, 9.051, 16.46], [2.082, 7.998, 13.771], [3.09, 4.215, 13.691], [1.903, 3.441, 7.383], [7.748, 5.757, 11.686], [0.908, 4.65, 6.86], [10.185, 6.461, 12.352], [4.275, 1.075, 15.901], [0.64, 10.018, 6.878], [0.274, 8.526, 6.386], [4.538, 0.976, 7.546], [1.704, 1.934, 10.101], [1.712, 7.989, 5.749], [7.802, 1.9, 14.29], [8.707, 3.939, 20.866], [2.18, 5.762, 22.76], [9.953, 2.224, 20.509], [10.153, 2.267, 22.554], [8.174, 3.46, 16.45], [2.18, 9.263, 22.763], [4.696, 9.21, 20.501], [4.869, 5.757, 20.392], [6.056, 4.065, 20.898], [10.025, 5.626, 20.338], [6.108, 9.411, 19.054], [3.646, 9.261, 24.16], [6.31, 0.518, 23.059], [7.426, 2.269, 22.761], [4.898, 5.767, 22.576], [6.31, 7.516, 23.059], [3.524, 7.391, 20.476], [4.941, 0.515, 24.533], [3.039, 2.13, 15.747], [7.756, 4.018, 24.577], [9.787, 9.112, 20.419], [3.523, 4.069, 20.616], [0.824, 3.923, 20.794], [7.423, 9.268, 22.764], [7.962, 9.796, 15.087], [3.646, 2.261, 24.161], [8.903, 2.266, 24.141], [10.195, 7.517, 24.508], [7.755, 0.519, 24.576], [10.151, 5.766, 22.554], [3.645, 5.761, 24.158], [4.898, 9.267, 22.577], [8.725, 7.253, 19.987], [3.944, 9.05, 16.792], [2.498, 7.511, 24.577], [8.79, 0.494, 20.797], [2.498, 4.012, 24.576], [4.941, 7.513, 24.534], [1.066, 0.512, 23.042], [6.166, 2.331, 19.045], [3.052, 6.334, 14.059], [1.066, 4.011, 23.039], [3.328, 9.394, 18.949], [2.498, 0.511, 24.582], [2.106, 3.99, 19.048], [8.903, 5.765, 24.141], [9.944, 2.917, 17.28], [3.492, 0.516, 20.688], [10.196, 4.013, 24.509], [5.352, 7.616, 17.683], [10.194, 0.516, 24.509], [4.941, 4.015, 24.535], [6.026, 7.554, 20.856], [4.899, 2.268, 22.578], [6.017, 0.533, 20.958], [3.851, 5.301, 18.551], [2.014, 7.661, 19.157], [0.622, 7.499, 20.911], [2.181, 2.26, 22.763], [7.484, 3.955, 19.273], [1.065, 7.512, 23.039], [8.902, 9.266, 24.141], [7.316, 0.57, 19.398], [7.425, 5.767, 22.762], [1.156, 5.818, 19.083], [0.734, 2.15, 18.884], [7.756, 7.516, 24.576], [6.31, 4.017, 23.06], [10.151, 9.266, 22.554], [10.276, 1.168, 16.426], [0.917, 0.65, 20.865], [8.457, 9.414, 18.871], [8.649, 2.128, 18.824], [6.59, 5.798, 19.008], [4.529, 5.984, 16.83], [3.1, 5.185, 15.948], [9.86, 2.326, 12.693], [10.089, 8.62, 13.888], [9.064, 6.495, 14.87], [2.055, 3.605, 15.073], [9.338, 4.646, 18.592], [2.666, 7.533, 17.304], [5.501, 2.038, 15.417], [0.814, 9.359, 19.155], [4.716, 0.426, 17.326], [6.634, 4.279, 13.576], [6.77, 3.344, 15.223], [5.83, 4.755, 16.256], [3.179, 2.178, 18.9], [4.637, 2.329, 20.439], [9.338, 0.451, 12.992], [1.208, 3.832, 17.012], [8.0, 7.636, 17.038], [2.137, 0.526, 19.25], [4.378, 7.296, 15.372], [9.087, 8.328, 15.479], [1.017, 5.492, 14.456], [7.193, 7.767, 18.698], [4.02, 10.176, 15.119]]}, "structure_after_r2SCAN": {"cell_angstrom": [10.5, 10.5, 30.0], "elements": "O Si Si Si O O O Si O O O O O O O Si O O Si Si O O Si O O Si O O Si O Si O Si O Si O O O Si O O O O O Si Si O O O Si O O O O Si O O Si O O O O O Si O Si O Si Si Si O O O O Hf O O O Hf Hf O Hf O Hf Hf O O Hf O O O O Hf O O O O Hf Hf O O O Hf O O Hf O O O O Hf O Hf Hf O O Hf Hf Hf O O O O O O O O O Hf O O Hf Hf Hf Hf O O O O Hf O O O O O O Ta O Zr O O Ta O O O O O O Ta O O Zr O O O Ta O Ta O Ta O", "tags": "000101011001010100111011011100010111100000010000100101010111101011000101121212111112222212121112122222221121222112121211212212111121221211222111111111111111111111111111111", "positions_angstrom": [[7.743, 0.365, 5.752], [9.655, 6.299, 8.371], [7.18, 1.645, 6.627], [8.952, 6.746, 11.374], [1.966, 5.513, 5.954], [2.44, 3.365, 9.849], [10.245, 7.582, 7.586], [2.421, 9.624, 10.536], [2.766, 0.719, 10.652], [6.762, 8.245, 5.558], [7.498, 1.3, 8.205], [0.68, 2.152, 11.3], [8.402, 5.485, 7.72], [6.928, 10.144, 12.849], [0.429, 5.288, 8.293], [8.111, 0.16, 13.818], [3.124, 0.401, 6.979], [3.268, 7.054, 7.717], [1.15, 8.986, 13.281], [10.177, 5.619, 13.708], [5.954, 8.09, 11.472], [9.973, 4.476, 6.001], [4.566, 7.361, 11.174], [4.204, 6.338, 12.336], [5.882, 6.712, 7.545], [7.96, 4.174, 12.398], [8.43, 8.198, 11.809], [7.284, 10.06, 10.282], [1.796, 0.036, 7.849], [5.55, 1.588, 6.428], [4.544, 6.226, 8.303], [1.245, 9.409, 11.701], [3.195, 3.532, 8.395], [9.312, 6.791, 9.832], [0.973, 10.114, 16.005], [2.287, -0.315, 16.975], [8.322, 2.802, 11.681], [1.057, 1.199, 8.743], [6.973, 10.341, 8.754], [4.412, 6.795, 5.418], [4.245, 4.676, 7.921], [9.366, 8.758, 5.567], [4.045, 2.17, 8.504], [0.415, 2.646, 14.674], [7.913, 9.271, 6.147], [8.308, 4.665, 6.323], [7.144, 5.593, 5.52], [2.264, 9.379, 8.894], [9.372, 4.224, 13.339], [2.872, 6.86, 6.139], [5.365, 10.351, 8.396], [4.706, 6.444, 9.859], [7.734, 9.245, 7.796], [3.541, 8.575, 10.961], [6.051, 6.814, 5.933], [1.387, 10.162, 14.426], [7.751, 3.126, 6.297], [7.13, 9.139, 11.594], [10.729, 8.655, 16.321], [2.184, 7.805, 13.593], [2.912, 3.987, 13.39], [1.903, 3.441, 7.383], [7.838, 5.566, 11.608], [0.908, 4.65, 6.86], [10.263, 6.322, 12.24], [4.438, 0.817, 15.638], [0.64, 10.018, 6.878], [0.274, 8.526, 6.386], [4.538, 0.976, 7.546], [1.744, 1.896, 10.113], [1.712, 7.989, 5.749], [8.066, 1.717, 14.318], [8.971, 3.628, 20.573], [2.46, 5.442, 22.527], [10.22, 1.929, 20.258], [10.433, 1.947, 22.32], [8.25, 3.217, 16.534], [2.461, 8.943, 22.53], [4.968, 8.917, 20.265], [5.153, 5.411, 20.167], [6.339, 3.727, 20.643], [10.283, 5.299, 20.101], [6.359, 9.145, 18.811], [3.926, 8.941, 23.927], [6.591, 0.198, 22.825], [7.706, 1.95, 22.528], [5.178, 5.448, 22.343], [6.591, 7.196, 22.825], [3.826, 7.088, 20.27], [5.221, 0.195, 24.3], [3.176, 1.845, 15.439], [8.037, 3.698, 24.344], [10.064, 8.79, 20.208], [3.816, 3.764, 20.421], [1.102, 3.599, 20.591], [7.703, 8.948, 22.53], [8.116, 9.598, 15.073], [3.926, 1.941, 23.927], [9.183, 1.947, 23.908], [10.476, 7.197, 24.274], [8.035, 0.2, 24.343], [10.432, 5.446, 22.32], [3.925, 5.442, 23.925], [5.178, 8.947, 22.344], [9.005, 6.93, 19.794], [4.148, 8.808, 16.563], [2.778, 7.191, 24.343], [9.086, 0.185, 20.582], [2.778, 3.692, 24.343], [5.222, 7.193, 24.3], [1.347, 0.192, 22.808], [6.444, 1.999, 18.792], [3.105, 6.124, 13.902], [1.346, 3.692, 22.805], [3.59, 9.087, 18.729], [2.778, 0.191, 24.348], [2.364, 3.681, 18.875], [9.183, 5.446, 23.907], [10.224, 2.617, 16.956], [3.777, 0.2, 20.473], [10.477, 3.693, 24.276], [5.586, 7.333, 17.489], [10.474, 0.196, 24.276], [5.222, 3.695, 24.301], [6.33, 7.265, 20.601], [5.179, 1.948, 22.344], [6.312, 0.225, 20.73], [4.078, 5.012, 18.353], [2.291, 7.352, 18.989], [0.904, 7.191, 20.698], [2.461, 1.94, 22.529], [7.778, 3.628, 18.908], [1.346, 7.193, 22.805], [9.182, 8.946, 23.908], [7.627, 0.265, 19.176], [7.705, 5.447, 22.528], [1.447, 5.516, 18.911], [1.012, 1.848, 18.642], [8.036, 7.196, 24.342], [6.591, 3.697, 22.826], [10.432, 8.946, 22.32], [10.401, 0.724, 16.419], [1.212, 0.356, 20.638], [8.72, 9.08, 18.694], [8.953, 1.795, 18.586], [6.866, 5.486, 18.812], [4.669, 5.787, 16.649], [3.325, 4.874, 15.67], [9.947, 2.153, 12.782], [10.197, 8.417, 13.778], [9.074, 6.301, 14.685], [2.179, 3.377, 14.952], [9.69, 4.312, 18.35], [2.946, 7.189, 17.121], [5.644, 1.831, 15.203], [1.088, 9.046, 18.959], [4.883, 0.185, 17.07], [6.802, 4.068, 13.53], [6.925, 3.138, 15.175], [5.989, 4.53, 16.158], [3.462, 1.881, 18.706], [4.944, 2.025, 20.206], [9.476, 0.25, 12.955], [1.521, 3.58, 16.904], [8.208, 7.309, 16.905], [2.406, 0.238, 19.047], [4.51, 7.072, 15.172], [9.228, 8.084, 15.372], [1.08, 5.37, 14.414], [7.417, 7.464, 18.562], [4.214, 9.91, 14.867]]}, "run_times": ["melt and quench of 2 cells with the learned potential PET-MAD, 64 runs (171 atoms): 2,105 to 7,622 s each on 4 vCPUs (AMD EPYC, Intel Xeon).", "r²SCAN relaxation, 127 runs (171 atoms): 131 to 678 s each on 16 vCPUs (AMD EPYC, Intel Xeon).", "HSE06 single point, 4 runs (171 atoms): 549 to 724 s each on 16 vCPUs (AMD EPYC)."]}